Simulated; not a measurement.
{"material": "HfAl₃ on Ga₂AsP(110)", "family": "metallic compounds on III–V and II–VI semiconductors", "design": {"semiconductor": "Ga2AsP", "face": "(110)", "contact": "HfAl3"}, "name": "HfAl₃ on Ga₂AsP(110)", "semiconductor": "Ga2AsP", "semiconductor_face": "(110)", "contact": "HfAl3", "contact_structure": "D0₂₃", "contact_space_group": "I4/mmm", "spin": "none, so any magnetic order is left out", "terminating_element": null, "segregated_element": null, "method": "Periodic cells of alternating semiconductor and contact, each with two interfaces and its own orientation of the contact, which takes the strain. The learned potential PET-MAD chose each cell's endings and arrangement. Our DFT code then relaxed all but the semiconductor's middle in r²SCAN (PAW, 480 eV). A barrier joins r²SCAN's Fermi level to the bulk's HSE06 band edges through the electrostatic potential in that middle, with spin–orbit coupling in the valence edge. It and the interface energy are means of the cell's two interfaces. The interface energy is against the bulk semiconductor and the strained contact, whose strain energy is the learned potential's, at the chemical potentials given, which are in the middle of any range that is left free, and against the pure element for any added atoms. That with no reservoir has each cell at the potentials that favour it least, of those that the two crystals allow with the difference between the two mixed elements held as given. A relaxation has settled once its forces are under 0.12 eV/Å and the next step promises under 0.03 eV, or once they are under 0.35 eV/Å and two steps have gained under 0.03 eV.", "check_against_measurements": {"summary": "This method failed its comparison with measurements on such contacts. Against 47 published barriers of cleanly laid contacts on III–V crystals, nearly all pure metals and two on an antimony-covered face, it was 0.30 eV off (root mean square), and 0.19 eV too low on average. The difference between two contacts on one crystal was 0.22 eV off, which is worse than the 0.17 eV of predicting none, though the difference between two semiconductors under one metal did beat that. These compounds, the ordered alloys and interface energies are unchecked. So these values are this method's, and aren't known to be a real contact's.", "properties": {}}, "notes": ["arsenic's chemical potential is against its layers as r²SCAN relaxed them, which lie much further apart than in grey arsenic", "every interface is clean and at 0 K; the search lets the outer 3 to 4 Å of each crystal mix, which for a reactive metal can take up most or all of the contact, as that may be only 11 Å thick", "the search is short and can miss the lowest arrangement, and the barriers have no image lowering or band bending", "the k-mesh is shifted to leave out the zone's centre, so states at a band's very edge aren't sampled; a negative barrier means that the Fermi level lies in the band, and its size is rough", "VASP supplied the band edges' small steps from the k-mesh to the true extrema, and the spin–orbit shift", "the two mixed elements' chemical potentials differ as the energies of formation of GaAs and GaP do, or as nearly as the contact allows", "Ga₂AsP is an ordered crystal, which stands for the alloy with equal parts"], "electron_barrier_eV": 0.89, "hole_barrier_eV": 0.92, "hse06_band_gap_eV": 1.81, "interface_energy_J_per_m2": 1.18, "interface_energy_with_no_reservoir_J_per_m2": 1.38, "values_are": "means over the cells", "cells_without_a_result": 0, "barrier_standard_error_eV": 0.16, "barrier_standard_error_is": "from these cells' scatter", "chemical_potentials_against_the_elements_eV": {"Ga": -0.44, "As": -0.44, "P": -0.59, "Hf": -0.88, "Al": -0.29}, "cells": [{"contact_face": "(001)", "contact_strains_percent": [4.9, -1.1], "area_angstrom2": 65.6, "formula": "Al42As21Ga39Hf17P18", "electron_barrier_eV": 0.73, "hole_barrier_eV": 1.08, "interface_energy_J_per_m2": 1.19, "rough_electron_barriers_at_the_semiconductors_upper_and_lower_faces_from_the_field_in_its_middle_eV": [0.91, 0.54], "k_mesh": [6, 2, 1], "largest_force_eV_per_angstrom": 0.101, "relaxation_settled": true, "thickest_mixed_layer_angstrom": 0.4, "contact_atoms": 59, "contact_atoms_over_3.6_angstrom_from_the_semiconductors": 40, "structure_from_the_learned_potential": {"lattice_angstrom": [[0.0, 5.561, 0.0], [-11.791, 0.0, 0.0], [3.062, 0.072, 40.953]], "species": ["Al", "Al", "Al", "Al", "Al", "Al", "Al", "Al", "Al", "Al", "Al", "Al", "Hf", "Hf", "Hf", "Hf", "Al", "Ga", "Ga", "Ga", "As", "As", "As", "Hf", "P", "P", "P", "Ga", "Ga", "Ga", "Ga", "Ga", "Ga", "As", "As", "As", "Ga", "P", "Ga", "P", "Ga", "P", "As", "Ga", "As", "Ga", "As", "Ga", "Ga", "P", "Ga", "P", "Ga", "P", "As", "Ga", "As", "Ga", "As", "Ga", "Ga", "P", "Ga", "P", "Ga", "P", "As", "Ga", "As", "Ga", "As", "Ga", "Ga", "P", "Ga", "P", "Ga", "P", "As", "As", "As", "Ga", "Ga", "Ga", "Ga", "Ga", "P", "P", "P", "Ga", "As", "As", "Ga", "Ga", "Ga", "Al", "As", "Hf", "Hf", "Hf", "Hf", "Al", "Al", "Al", "Al", "Al", "Al", "Al", "Al", "Al", "Al", "Al", "Al", "Al", "Al", "Al", "Al", "Hf", "Hf", "Hf", "Hf", "Al", "Al", "Al", "Al", "Al", "Al", "Al", "Al", "Hf", "Hf", "Hf", "Hf", "Al", "Al", "Al", "Al"], "cartesian_positions_angstrom": [[-7.827, 1.865, -16.304], [-1.925, 4.642, -16.375], [-1.926, 1.829, -16.362], [-4.945, 1.85, -16.329], [-4.926, 4.667, -16.328], [-10.791, 1.846, -16.314], [-10.79, 4.639, -16.296], [-7.831, 4.668, -16.26], [-3.37, 3.247, -14.541], [-0.56, 0.431, -14.331], [-6.434, 0.588, -14.21], [-9.233, 3.184, -14.366], [-3.45, 0.465, -14.114], [-0.48, 3.188, -14.115], [-9.454, 5.98, -14.006], [-6.246, 3.36, -14.053], [-1.888, 4.657, -12.243], [-4.875, 1.887, -12.139], [-2.13, 1.991, -12.145], [-10.604, 2.075, -12.134], [-11.114, 4.65, -12.056], [-7.842, 4.655, -12.137], [-4.344, 4.428, -11.952], [-7.775, 1.917, -11.758], [-5.931, 1.509, -9.836], [-1.996, 1.273, -9.868], [-9.741, 1.516, -9.853], [-11.714, 5.631, -9.838], [-7.826, 5.511, -9.759], [-4.046, 5.558, -9.769], [-1.961, 2.689, -7.925], [-9.828, 2.74, -7.828], [-5.879, 2.739, -7.805], [0.007, 4.148, -7.914], [-3.924, 4.134, -7.837], [-7.853, 4.154, -7.802], [-7.862, 0.078, -5.857], [-9.839, 1.38, -5.899], [-3.906, 0.043, -5.877], [-5.885, 1.373, -5.888], [-0.014, 0.024, -5.905], [-1.955, 1.394, -5.923], [-7.861, 4.171, -3.931], [-9.826, 2.732, -3.931], [-3.93, 4.171, -3.931], [-5.896, 2.732, -3.931], [0.0, 4.171, -3.931], [-1.965, 2.732, -3.931], [-7.861, 0.049, -1.965], [-9.826, 1.39, -1.965], [-3.93, 0.049, -1.965], [-5.896, 1.39, -1.965], [0.0, 0.049, -1.965], [-1.965, 1.39, -1.965], [-7.861, 4.171, 0.0], [-9.826, 2.732, 0.0], [-3.93, 4.171, 0.0], [-5.896, 2.732, 0.0], [0.0, 4.171, 0.0], [-1.965, 2.732, 0.0], [-7.861, 0.049, 1.965], [-9.826, 1.39, 1.965], [-3.93, 0.049, 1.965], [-5.896, 1.39, 1.965], [0.0, 0.049, 1.965], [-1.965, 1.39, 1.965], [-7.861, 4.171, 3.931], [-9.826, 2.732, 3.931], [-3.93, 4.171, 3.931], [-5.896, 2.732, 3.931], [0.0, 4.171, 3.931], [-1.965, 2.732, 3.931], [-7.867, 0.044, 5.9], [-9.822, 1.383, 5.893], [-3.932, 0.029, 5.907], [-5.901, 1.386, 5.887], [-0.007, 0.048, 5.879], [-1.98, 1.374, 5.896], [-0.009, 4.073, 7.782], [-3.937, 4.142, 7.891], [-7.877, 4.236, 7.917], [-5.942, 2.782, 7.804], [-9.793, 2.746, 7.84], [-1.982, 2.67, 7.888], [-11.668, 5.528, 9.65], [-4.028, 5.678, 9.77], [-5.931, 1.525, 9.778], [-9.856, 1.437, 9.81], [-1.918, 1.24, 9.843], [-7.868, 5.691, 9.904], [-11.158, 4.502, 11.907], [-4.519, 4.775, 12.027], [-5.904, 2.56, 11.94], [-10.702, 1.977, 12.007], [-1.66, 2.042, 12.073], [-1.889, 4.691, 12.116], [-7.662, 4.614, 12.111], [-9.265, 3.426, 13.939], [-6.16, 0.515, 13.948], [-0.309, 0.524, 14.006], [-3.363, 3.275, 14.01], [-9.154, 0.65, 14.056], [-3.245, 0.521, 14.168], [-6.286, 3.288, 14.511], [-0.417, 3.312, 14.404], [-7.785, 4.754, 16.196], [-7.797, 1.912, 16.201], [-4.746, 4.733, 16.227], [-10.637, 4.748, 16.209], [-10.639, 1.937, 16.215], [-4.744, 1.894, 16.245], [-1.869, 1.906, 16.245], [-1.876, 4.715, 16.242], [-3.318, 3.324, 18.352], [-0.357, 0.536, 18.326], [-9.209, 3.332, 18.331], [-6.261, 0.546, 18.328], [-0.358, 3.316, 18.418], [-9.198, 0.55, 18.426], [-6.273, 3.327, 18.403], [-3.311, 0.541, 18.445], [-4.799, 1.938, 20.43], [-1.834, 4.708, 20.432], [-10.681, 1.932, 20.424], [-7.72, 4.715, 20.428], [-4.801, 4.714, 20.43], [-1.837, 1.93, 20.433], [-10.684, 4.711, 20.427], [-7.72, 1.94, 20.427], [-6.245, 3.331, 22.45], [-3.327, 0.542, 22.437], [-0.363, 3.31, 22.427], [-9.189, 0.544, 22.418], [-3.312, 3.326, 22.532], [-0.368, 0.53, 22.516], [-9.193, 3.326, 22.52], [-6.256, 0.547, 22.54]]}, "structure_relaxed_in_r2scan": {"lattice_angstrom": [[0.0, 5.561, 0.0], [-11.791, 0.0, 0.0], [3.047, 0.077, 40.915]], "species": ["Al", "Al", "Al", "Al", "Al", "Al", "Al", "Al", "Al", "Al", "Al", "Al", "Hf", "Hf", "Hf", "Hf", "Al", "Ga", "Ga", "Ga", "As", "As", "As", "Hf", "P", "P", "P", "Ga", "Ga", "Ga", "Ga", "Ga", "Ga", "As", "As", "As", "Ga", "P", "Ga", "P", "Ga", "P", "As", "Ga", "As", "Ga", "As", "Ga", "Ga", "P", "Ga", "P", "Ga", "P", "As", "Ga", "As", "Ga", "As", "Ga", "Ga", "P", "Ga", "P", "Ga", "P", "As", "Ga", "As", "Ga", "As", "Ga", "Ga", "P", "Ga", "P", "Ga", "P", "As", "As", "As", "Ga", "Ga", "Ga", "Ga", "Ga", "P", "P", "P", "Ga", "As", "As", "Ga", "Ga", "Ga", "Al", "As", "Hf", "Hf", "Hf", "Hf", "Al", "Al", "Al", "Al", "Al", "Al", "Al", "Al", "Al", "Al", "Al", "Al", "Al", "Al", "Al", "Al", "Hf", "Hf", "Hf", "Hf", "Al", "Al", "Al", "Al", "Al", "Al", "Al", "Al", "Hf", "Hf", "Hf", "Hf", "Al", "Al", "Al", "Al"], "cartesian_positions_angstrom": [[-7.827, 1.881, -16.317], [-1.902, 4.646, -16.382], [-1.911, 1.84, -16.375], [-4.919, 1.858, -16.333], [-4.903, 4.679, -16.307], [-10.784, 1.858, -16.311], [-10.788, 4.63, -16.288], [-7.83, 4.654, -16.26], [-3.341, 3.266, -14.568], [-0.542, 0.438, -14.361], [-6.436, 0.596, -14.274], [-9.214, 3.173, -14.343], [-3.43, 0.488, -14.096], [-0.475, 3.205, -14.122], [-9.408, 5.99, -13.984], [-6.241, 3.354, -14.038], [-1.889, 4.645, -12.258], [-4.849, 1.908, -12.148], [-2.042, 1.96, -12.135], [-10.667, 2.045, -12.145], [-11.07, 4.657, -12.062], [-7.891, 4.564, -12.081], [-4.384, 4.5, -11.972], [-7.8, 1.9, -11.787], [-5.93, 1.514, -9.837], [-2.012, 1.282, -9.829], [-9.796, 1.48, -9.844], [-11.759, 5.616, -9.856], [-7.851, 5.516, -9.759], [-4.066, 5.576, -9.763], [-1.981, 2.693, -7.908], [-9.843, 2.734, -7.848], [-5.898, 2.745, -7.822], [-0.014, 4.144, -7.912], [-3.937, 4.142, -7.832], [-7.872, 4.159, -7.805], [-7.87, 0.077, -5.869], [-9.842, 1.387, -5.892], [-3.92, 0.051, -5.889], [-5.897, 1.384, -5.883], [-0.016, 0.026, -5.921], [-1.962, 1.396, -5.906], [-7.861, 4.171, -3.931], [-9.826, 2.732, -3.931], [-3.93, 4.171, -3.931], [-5.896, 2.732, -3.931], [0.0, 4.171, -3.931], [-1.965, 2.732, -3.931], [-7.861, 0.049, -1.965], [-9.826, 1.39, -1.965], [-3.93, 0.049, -1.965], [-5.896, 1.39, -1.965], [0.0, 0.049, -1.965], [-1.965, 1.39, -1.965], [-7.861, 4.171, 0.0], [-9.826, 2.732, 0.0], [-3.93, 4.171, 0.0], [-5.896, 2.732, 0.0], [0.0, 4.171, 0.0], [-1.965, 2.732, 0.0], [-7.861, 0.049, 1.965], [-9.826, 1.39, 1.965], [-3.93, 0.049, 1.965], [-5.896, 1.39, 1.965], [0.0, 0.049, 1.965], [-1.965, 1.39, 1.965], [-7.861, 4.171, 3.931], [-9.826, 2.732, 3.931], [-3.93, 4.171, 3.931], [-5.896, 2.732, 3.931], [0.0, 4.171, 3.931], [-1.965, 2.732, 3.931], [-7.862, 0.047, 5.911], [-9.814, 1.392, 5.896], [-3.93, 0.031, 5.918], [-5.898, 1.389, 5.879], [0.002, 0.055, 5.889], [-1.973, 1.375, 5.89], [-0.004, 4.082, 7.784], [-3.927, 4.131, 7.886], [-7.865, 4.236, 7.923], [-5.934, 2.77, 7.809], [-9.782, 2.752, 7.856], [-1.972, 2.669, 7.886], [-11.663, 5.552, 9.65], [-3.994, 5.664, 9.773], [-5.904, 1.478, 9.747], [-9.843, 1.438, 9.815], [-1.919, 1.257, 9.829], [-7.851, 5.666, 9.951], [-11.178, 4.536, 11.888], [-4.492, 4.751, 12.028], [-5.879, 2.553, 11.893], [-10.696, 1.993, 12.011], [-1.67, 2.03, 12.085], [-1.869, 4.653, 12.172], [-7.62, 4.544, 12.144], [-9.362, 3.507, 13.93], [-6.115, 0.519, 13.934], [-0.301, 0.526, 14.017], [-3.367, 3.292, 14.024], [-9.116, 0.733, 14.067], [-3.223, 0.539, 14.163], [-6.306, 3.288, 14.493], [-0.458, 3.322, 14.463], [-7.794, 4.773, 16.174], [-7.792, 1.938, 16.195], [-4.755, 4.742, 16.216], [-10.652, 4.752, 16.237], [-10.636, 1.931, 16.224], [-4.773, 1.909, 16.247], [-1.881, 1.901, 16.266], [-1.905, 4.724, 16.272], [-3.327, 3.331, 18.343], [-0.363, 0.537, 18.307], [-9.207, 3.333, 18.322], [-6.263, 0.56, 18.31], [-0.372, 3.313, 18.388], [-9.192, 0.554, 18.396], [-6.269, 3.342, 18.366], [-3.326, 0.551, 18.419], [-4.803, 1.946, 20.416], [-1.831, 4.723, 20.416], [-10.688, 1.938, 20.404], [-7.725, 4.714, 20.406], [-4.804, 4.72, 20.419], [-1.838, 1.937, 20.419], [-10.689, 4.718, 20.406], [-7.719, 1.947, 20.41], [-6.256, 3.34, 22.447], [-3.319, 0.546, 22.441], [-0.365, 3.335, 22.427], [-9.199, 0.542, 22.412], [-3.32, 3.326, 22.495], [-0.368, 0.553, 22.477], [-9.199, 3.322, 22.474], [-6.26, 0.559, 22.513]]}}, {"contact_face": "(001)", "contact_strains_percent": [-1.1, -6.7], "area_angstrom2": 87.4, "formula": "Al72As28Ga57Hf24P31", "electron_barrier_eV": 1.05, "hole_barrier_eV": 0.75, "interface_energy_J_per_m2": 1.17, "rough_electron_barriers_at_the_semiconductors_upper_and_lower_faces_from_the_field_in_its_middle_eV": [1.15, 0.96], "k_mesh": [4, 2, 1], "largest_force_eV_per_angstrom": 0.04, "relaxation_settled": true, "thickest_mixed_layer_angstrom": 0.0, "contact_atoms": 96, "contact_atoms_over_3.6_angstrom_from_the_semiconductors": 72, "structure_from_the_learned_potential": {"lattice_angstrom": [[7.861, 0.0, 0.0], [0.0, 11.122, 0.0], [1.218, -4.891, 46.401]], "species": ["Al", "Al", "Al", "Al", "Al", "Al", "Al", "Al", "Al", "Al", "Al", "Al", "Al", "Al", "Al", "Al", "Hf", "Hf", "Hf", "Hf", "Hf", "Hf", "Al", "Al", "Ga", "Ga", "P", "P", "P", "P", "Ga", "Ga", "Ga", "Ga", "As", "As", "Ga", "Ga", "As", "As", "P", "P", "P", "P", "Ga", "Ga", "Ga", "Ga", "Ga", "Ga", "Ga", "Ga", "As", "As", "As", "As", "Ga", "P", "Ga", "P", "Ga", "P", "Ga", "P", "As", "Ga", "As", "Ga", "As", "Ga", "As", "Ga", "Ga", "P", "Ga", "P", "Ga", "P", "Ga", "P", "As", "Ga", "As", "Ga", "As", "Ga", "As", "Ga", "Ga", "P", "Ga", "P", "Ga", "P", "Ga", "P", "As", "Ga", "As", "Ga", "As", "Ga", "As", "Ga", "Ga", "P", "Ga", "P", "Ga", "P", "Ga", "P", "As", "As", "As", "As", "Ga", "Ga", "Ga", "Ga", "Ga", "Ga", "P", "P", "P", "P", "Ga", "Ga", "Ga", "Ga", "As", "As", "Ga", "Ga", "As", "As", "Ga", "P", "P", "P", "Al", "Al", "Al", "Al", "Al", "Al", "Al", "Al", "Al", "Al", "Al", "Al", "Hf", "Hf", "Hf", "Hf", "Hf", "Hf", "Al", "Al", "Al", "Al", "Al", "Al", "Al", "Al", "Al", "Al", "Al", "Al", "Al", "Al", "Al", "Al", "Al", "Al", "Al", "Al", "Al", "Al", "Al", "Al", "Hf", "Hf", "Hf", "Hf", "Hf", "Hf", "Al", "Al", "Al", "Al", "Al", "Al", "Al", "Al", "Al", "Al", "Al", "Al", "Hf", "Hf", "Hf", "Hf", "Hf", "Hf", "Al", "Al", "Al", "Al", "Al", "Al"], "cartesian_positions_angstrom": [[4.656, 3.492, -18.231], [0.726, 3.494, -18.23], [6.643, 5.374, -18.21], [2.71, 5.374, -18.21], [6.609, 1.639, -18.19], [2.678, 1.639, -18.19], [4.649, 10.849, -18.141], [0.718, 10.85, -18.14], [4.671, 7.301, -18.115], [0.741, 7.299, -18.113], [6.624, 9.067, -18.084], [2.693, 9.068, -18.084], [4.696, 5.319, -16.381], [0.767, 5.318, -16.371], [4.629, 1.665, -16.292], [0.698, 1.668, -16.29], [6.575, 10.965, -15.894], [2.643, 10.965, -15.894], [2.687, 3.495, -15.888], [6.613, 3.496, -15.887], [6.665, 7.15, -15.784], [2.737, 7.149, -15.783], [0.715, 9.082, -15.66], [4.646, 9.084, -15.661], [4.053, 5.015, -13.948], [0.099, 5.019, -13.941], [0.963, 7.258, -13.918], [4.893, 7.262, -13.917], [2.484, 1.662, -13.892], [6.414, 1.662, -13.891], [0.514, 11.218, -13.752], [4.445, 11.218, -13.752], [1.735, 8.349, -11.868], [5.666, 8.35, -11.867], [7.707, 9.825, -11.813], [3.776, 9.825, -11.813], [2.139, 2.646, -11.707], [6.068, 2.644, -11.704], [4.093, 4.091, -11.724], [0.16, 4.09, -11.722], [2.007, 6.983, -9.906], [5.938, 6.983, -9.906], [1.948, 1.34, -9.763], [5.878, 1.339, -9.762], [3.988, 5.642, -9.846], [0.057, 5.642, -9.844], [7.828, 11.138, -9.776], [3.896, 11.138, -9.776], [5.916, 8.277, -7.877], [1.986, 8.276, -7.877], [5.887, 2.756, -7.852], [1.956, 2.756, -7.852], [3.924, 4.196, -7.877], [7.855, 4.196, -7.876], [3.949, 9.698, -7.837], [0.019, 9.698, -7.837], [7.866, 0.047, -5.889], [5.896, 6.944, -5.906], [7.86, 5.608, -5.889], [5.899, 1.394, -5.902], [3.935, 0.047, -5.889], [1.966, 6.944, -5.906], [3.93, 5.608, -5.889], [1.969, 1.394, -5.902], [7.861, 9.732, -3.931], [5.896, 8.293, -3.931], [7.861, 4.171, -3.931], [5.896, 2.732, -3.931], [3.93, 9.732, -3.931], [1.965, 8.293, -3.931], [3.93, 4.171, -3.931], [1.965, 2.732, -3.931], [7.861, 0.049, -1.965], [5.896, 6.951, -1.965], [7.861, 5.61, -1.965], [5.896, 1.39, -1.965], [3.93, 0.049, -1.965], [1.965, 6.951, -1.965], [3.93, 5.61, -1.965], [1.965, 1.39, -1.965], [7.861, 9.732, 0.0], [5.896, 8.293, 0.0], [7.861, 4.171, 0.0], [5.896, 2.732, 0.0], [3.93, 9.732, 0.0], [1.965, 8.293, 0.0], [3.93, 4.171, 0.0], [1.965, 2.732, 0.0], [7.861, 0.049, 1.965], [5.896, 6.951, 1.965], [7.861, 5.61, 1.965], [5.896, 1.39, 1.965], [3.93, 0.049, 1.965], [1.965, 6.951, 1.965], [3.93, 5.61, 1.965], [1.965, 1.39, 1.965], [7.861, 9.732, 3.931], [5.896, 8.293, 3.931], [7.861, 4.171, 3.931], [5.896, 2.732, 3.931], [3.93, 9.732, 3.931], [1.965, 8.293, 3.931], [3.93, 4.171, 3.931], [1.965, 2.732, 3.931], [7.86, 0.035, 5.897], [5.891, 6.939, 5.886], [7.846, 5.598, 5.926], [5.892, 1.387, 5.891], [3.924, 0.036, 5.897], [1.961, 6.916, 5.87], [3.936, 5.598, 5.925], [1.961, 1.402, 5.885], [3.921, 9.673, 7.84], [0.002, 9.673, 7.84], [7.83, 4.223, 7.954], [3.95, 4.223, 7.954], [1.96, 2.837, 7.783], [5.89, 2.771, 7.824], [1.962, 8.213, 7.841], [5.892, 8.237, 7.868], [3.882, 11.235, 9.695], [0.028, 11.234, 9.695], [1.955, 1.472, 9.65], [5.886, 1.384, 9.712], [1.958, 6.804, 9.821], [5.887, 6.967, 9.931], [7.816, 5.524, 10.093], [3.958, 5.523, 10.094], [1.959, 8.46, 11.42], [5.885, 8.701, 11.587], [0.134, 10.001, 11.733], [3.78, 10.005, 11.735], [5.89, 2.551, 11.762], [1.957, 2.564, 11.757], [3.923, 3.986, 12.174], [7.854, 3.988, 12.172], [1.947, 0.401, 13.07], [5.882, 0.758, 13.581], [1.948, 7.746, 13.695], [5.878, 7.739, 13.716], [0.048, 4.179, 14.851], [3.848, 4.178, 14.853], [7.814, 0.504, 15.073], [3.944, 0.503, 15.068], [1.95, 9.78, 15.099], [-0.017, 7.836, 15.122], [3.91, 7.836, 15.121], [1.949, 2.31, 15.166], [5.882, 9.736, 15.128], [5.881, 5.837, 15.212], [1.95, 5.927, 15.218], [5.881, 2.508, 15.234], [0.014, 2.345, 17.25], [3.89, 2.345, 17.249], [3.923, 6.001, 17.262], [7.842, 6.001, 17.263], [3.929, 9.75, 17.244], [7.836, 9.75, 17.245], [5.882, 0.513, 17.29], [1.952, 7.88, 17.353], [5.882, 7.869, 17.368], [1.951, 4.176, 17.405], [1.952, 0.468, 17.413], [5.882, 4.159, 17.531], [5.879, 6.051, 19.533], [5.879, 2.29, 19.52], [5.879, 9.753, 19.498], [1.949, 6.045, 19.516], [1.949, 2.319, 19.521], [1.948, 9.731, 19.514], [3.907, 4.175, 19.533], [3.91, 0.469, 19.514], [3.915, 7.89, 19.514], [-0.009, 4.175, 19.534], [-0.013, 0.469, 19.514], [-0.018, 7.89, 19.514], [3.915, 6.032, 21.716], [3.914, 2.322, 21.717], [3.914, 9.739, 21.708], [-0.016, 6.032, 21.716], [-0.015, 2.322, 21.718], [-0.016, 9.739, 21.708], [5.88, 4.176, 21.769], [5.88, 0.47, 21.772], [5.88, 7.888, 21.773], [1.95, 4.178, 21.769], [1.95, 0.47, 21.773], [1.95, 7.886, 21.773], [1.946, 6.025, 23.884], [1.947, 2.328, 23.886], [1.947, 9.738, 23.879], [5.876, 6.025, 23.883], [5.878, 2.327, 23.886], [5.877, 9.739, 23.879], [3.912, 7.879, 23.878], [3.913, 4.176, 23.884], [3.913, 0.475, 23.88], [-0.018, 7.879, 23.878], [-0.018, 4.176, 23.884], [-0.017, 0.474, 23.88], [1.949, 7.876, 25.994], [1.95, 4.176, 26.014], [1.954, 0.482, 25.999], [5.879, 7.876, 25.994], [5.88, 4.176, 26.013], [5.884, 0.482, 25.999], [3.913, 6.018, 26.031], [3.917, 2.337, 26.043], [3.916, 9.736, 25.982], [-0.017, 6.018, 26.031], [-0.013, 2.337, 26.043], [-0.014, 9.736, 25.982]]}, "structure_relaxed_in_r2scan": {"lattice_angstrom": [[7.861, 0.0, 0.0], [0.0, 11.122, 0.0], [1.238, -4.9, 46.371]], "species": ["Al", "Al", "Al", "Al", "Al", "Al", "Al", "Al", "Al", "Al", "Al", "Al", "Al", "Al", "Al", "Al", "Hf", "Hf", "Hf", "Hf", "Hf", "Hf", "Al", "Al", "Ga", "Ga", "P", "P", "P", "P", "Ga", "Ga", "Ga", "Ga", "As", "As", "Ga", "Ga", "As", "As", "P", "P", "P", "P", "Ga", "Ga", "Ga", "Ga", "Ga", "Ga", "Ga", "Ga", "As", "As", "As", "As", "Ga", "P", "Ga", "P", "Ga", "P", "Ga", "P", "As", "Ga", "As", "Ga", "As", "Ga", "As", "Ga", "Ga", "P", "Ga", "P", "Ga", "P", "Ga", "P", "As", "Ga", "As", "Ga", "As", "Ga", "As", "Ga", "Ga", "P", "Ga", "P", "Ga", "P", "Ga", "P", "As", "Ga", "As", "Ga", "As", "Ga", "As", "Ga", "Ga", "P", "Ga", "P", "Ga", "P", "Ga", "P", "As", "As", "As", "As", "Ga", "Ga", "Ga", "Ga", "Ga", "Ga", "P", "P", "P", "P", "Ga", "Ga", "Ga", "Ga", "As", "As", "Ga", "Ga", "As", "As", "Ga", "P", "P", "P", "Al", "Al", "Al", "Al", "Al", "Al", "Al", "Al", "Al", "Al", "Al", "Al", "Hf", "Hf", "Hf", "Hf", "Hf", "Hf", "Al", "Al", "Al", "Al", "Al", "Al", "Al", "Al", "Al", "Al", "Al", "Al", "Al", "Al", "Al", "Al", "Al", "Al", "Al", "Al", "Al", "Al", "Al", "Al", "Hf", "Hf", "Hf", "Hf", "Hf", "Hf", "Al", "Al", "Al", "Al", "Al", "Al", "Al", "Al", "Al", "Al", "Al", "Al", "Hf", "Hf", "Hf", "Hf", "Hf", "Hf", "Al", "Al", "Al", "Al", "Al", "Al"], "cartesian_positions_angstrom": [[4.646, 3.501, -18.242], [0.716, 3.502, -18.241], [6.628, 5.376, -18.22], [2.695, 5.376, -18.22], [6.591, 1.645, -18.186], [2.66, 1.645, -18.186], [4.636, 10.842, -18.139], [0.706, 10.842, -18.139], [4.652, 7.313, -18.116], [0.722, 7.312, -18.113], [6.61, 9.063, -18.1], [2.68, 9.063, -18.101], [4.683, 5.325, -16.385], [0.754, 5.324, -16.376], [4.61, 1.682, -16.28], [0.679, 1.682, -16.279], [6.549, 10.959, -15.892], [2.618, 10.958, -15.892], [2.672, 3.512, -15.882], [6.6, 3.514, -15.882], [6.656, 7.152, -15.764], [2.728, 7.152, -15.764], [0.7, 9.072, -15.658], [4.63, 9.073, -15.662], [4.095, 4.974, -13.946], [0.137, 4.977, -13.94], [0.928, 7.247, -13.909], [4.857, 7.252, -13.908], [2.515, 1.652, -13.896], [6.445, 1.653, -13.895], [0.532, 11.202, -13.763], [4.462, 11.202, -13.763], [1.757, 8.336, -11.881], [5.688, 8.338, -11.88], [7.734, 9.834, -11.816], [3.803, 9.834, -11.816], [2.146, 2.64, -11.704], [6.075, 2.638, -11.702], [4.101, 4.081, -11.714], [0.169, 4.08, -11.711], [2.01, 6.983, -9.904], [5.94, 6.984, -9.904], [1.958, 1.343, -9.753], [5.889, 1.342, -9.752], [3.988, 5.644, -9.852], [0.057, 5.644, -9.851], [7.84, 11.146, -9.781], [3.908, 11.146, -9.781], [5.92, 8.276, -7.882], [1.99, 8.275, -7.882], [5.887, 2.758, -7.849], [1.956, 2.758, -7.849], [3.925, 4.201, -7.877], [7.855, 4.2, -7.876], [3.952, 9.702, -7.842], [0.023, 9.702, -7.842], [7.869, 0.047, -5.895], [5.898, 6.947, -5.904], [7.862, 5.611, -5.892], [5.902, 1.395, -5.898], [3.938, 0.047, -5.895], [1.968, 6.947, -5.903], [3.932, 5.611, -5.893], [1.971, 1.396, -5.898], [7.861, 9.732, -3.931], [5.896, 8.293, -3.931], [7.861, 4.171, -3.931], [5.896, 2.732, -3.931], [3.93, 9.732, -3.931], [1.965, 8.293, -3.931], [3.93, 4.171, -3.931], [1.965, 2.732, -3.931], [7.861, 0.049, -1.965], [5.896, 6.951, -1.965], [7.861, 5.61, -1.965], [5.896, 1.39, -1.965], [3.93, 0.049, -1.965], [1.965, 6.951, -1.965], [3.93, 5.61, -1.965], [1.965, 1.39, -1.965], [7.861, 9.732, 0.0], [5.896, 8.293, 0.0], [7.861, 4.171, 0.0], [5.896, 2.732, 0.0], [3.93, 9.732, 0.0], [1.965, 8.293, 0.0], [3.93, 4.171, 0.0], [1.965, 2.732, 0.0], [7.861, 0.049, 1.965], [5.896, 6.951, 1.965], [7.861, 5.61, 1.965], [5.896, 1.39, 1.965], [3.93, 0.049, 1.965], [1.965, 6.951, 1.965], [3.93, 5.61, 1.965], [1.965, 1.39, 1.965], [7.861, 9.732, 3.931], [5.896, 8.293, 3.931], [7.861, 4.171, 3.931], [5.896, 2.732, 3.931], [3.93, 9.732, 3.931], [1.965, 8.293, 3.931], [3.93, 4.171, 3.931], [1.965, 2.732, 3.931], [7.863, 0.043, 5.898], [5.892, 6.951, 5.888], [7.846, 5.61, 5.924], [5.893, 1.39, 5.892], [3.923, 0.043, 5.898], [1.962, 6.929, 5.875], [3.938, 5.61, 5.924], [1.962, 1.409, 5.889], [3.919, 9.683, 7.841], [0.002, 9.683, 7.841], [7.828, 4.238, 7.948], [3.953, 4.239, 7.948], [1.96, 2.851, 7.789], [5.89, 2.781, 7.823], [1.96, 8.219, 7.854], [5.891, 8.246, 7.877], [3.883, 11.26, 9.687], [0.032, 11.26, 9.687], [1.957, 1.491, 9.662], [5.888, 1.4, 9.719], [1.958, 6.817, 9.827], [5.889, 6.991, 9.934], [7.814, 5.533, 10.093], [3.962, 5.532, 10.093], [1.958, 8.468, 11.428], [5.887, 8.705, 11.605], [0.139, 10.025, 11.732], [3.776, 10.026, 11.732], [5.887, 2.564, 11.78], [1.956, 2.561, 11.793], [3.923, 4.006, 12.154], [7.85, 4.007, 12.154], [1.953, 0.385, 13.108], [5.882, 0.751, 13.592], [1.952, 7.747, 13.706], [5.882, 7.708, 13.718], [0.026, 4.183, 14.835], [3.878, 4.183, 14.834], [7.796, 0.482, 15.09], [3.966, 0.482, 15.09], [1.951, 9.756, 15.149], [-0.016, 7.823, 15.146], [3.92, 7.823, 15.146], [1.951, 2.337, 15.131], [5.881, 9.704, 15.18], [5.882, 5.848, 15.238], [1.952, 5.918, 15.232], [5.882, 2.491, 15.243], [0.015, 2.341, 17.233], [3.886, 2.34, 17.232], [3.918, 5.979, 17.258], [7.846, 5.98, 17.258], [3.921, 9.742, 17.25], [7.842, 9.742, 17.251], [5.882, 0.51, 17.325], [1.952, 7.852, 17.354], [5.882, 7.85, 17.357], [1.951, 4.161, 17.376], [1.951, 0.476, 17.412], [5.882, 4.148, 17.51], [5.882, 6.034, 19.518], [5.881, 2.294, 19.51], [5.881, 9.741, 19.495], [1.952, 6.025, 19.502], [1.95, 2.321, 19.509], [1.95, 9.724, 19.509], [3.905, 4.165, 19.529], [3.915, 0.467, 19.51], [3.921, 7.882, 19.512], [-0.005, 4.165, 19.53], [-0.014, 0.466, 19.511], [-0.019, 7.881, 19.512], [3.916, 6.029, 21.688], [3.913, 2.319, 21.686], [3.915, 9.735, 21.69], [-0.016, 6.029, 21.689], [-0.013, 2.32, 21.686], [-0.017, 9.735, 21.69], [5.88, 4.17, 21.767], [5.881, 0.469, 21.767], [5.879, 7.881, 21.769], [1.95, 4.175, 21.769], [1.95, 0.466, 21.764], [1.949, 7.88, 21.763], [1.948, 6.025, 23.872], [1.949, 2.326, 23.868], [1.949, 9.734, 23.871], [5.878, 6.025, 23.87], [5.879, 2.326, 23.869], [5.879, 9.734, 23.874], [3.914, 7.874, 23.858], [3.913, 4.176, 23.863], [3.916, 0.471, 23.861], [-0.015, 7.874, 23.858], [-0.017, 4.176, 23.863], [-0.016, 0.471, 23.861], [1.946, 7.868, 25.974], [1.951, 4.172, 25.984], [1.952, 0.482, 25.97], [5.876, 7.867, 25.973], [5.881, 4.173, 25.981], [5.883, 0.482, 25.97], [3.912, 6.014, 26.032], [3.918, 2.336, 26.039], [3.915, 9.733, 25.983], [-0.017, 6.014, 26.031], [-0.013, 2.337, 26.039], [-0.016, 9.732, 25.983]]}}], "notes_on_the_results": {"notes": ["the search could add or remove atoms at the chemical potentials given, as if from a reservoir, and the interface energy includes what that gained; had the two crystals been their only source, with pure elements left over or the alloy's proportions shifted, the same cells would give 1.38 J/m², or less if those elements reacted in turn"]}, "run_times": ["structure search with the learned potential PET-MAD, 3 runs (137 to 212 atoms): 810 to 949 s each on 16 vCPUs (AMD EPYC).", "r²SCAN relaxation in our DFT code, 2 runs (137 to 212 atoms): 111 to 244 s each on 16 vCPUs (AMD EPYC).", "r²SCAN single point in our DFT code (137 atoms): 495 s on 16 vCPUs (AMD EPYC).", "r²SCAN single point in our DFT code (212 atoms): 131 s on 60 vCPUs (AMD EPYC)."]}